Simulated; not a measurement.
{"formula": "Ca3SbP", "space_group": "Pmmn", "property": "dielectric response", "method": {"name": "r²SCAN perturbation theory for the field, and r²SCAN+rVV10 finite displacements for the vibrations, at 0 K", "program": "dft", "known_error": "In our tests against measurements, in r²SCAN, electronic permittivities of main-group and closed-shell compounds were typically 4% too high (65 crystals), and static ones from 20 to 40 were 16% off (20, mostly measured at room temperature)."}, "notes": ["In our tests on crystals that have gaps under 1.5 eV and no Pb or Bi, the electronic permittivity was up to 40% off.", "The indices and the reflectance, at normal incidence, hold well below the gap and above the vibrations, and the polarisability is by Clausius and Mossotti's relation. A single permittivity is a mean over directions, and the single index and the reflectance follow from the mean electronic permittivity. The principal indices are listed lowest first, and the birefringence is their spread.", "Tensors have x along a and y in the plane of a and b, and a Born tensor is that of the atom at its site's listed position, with a row for each direction of the field. An element's sites are numbered in the structure's order.", "The listed frequencies are harmonic, at Γ and transverse, with each degenerate set given once. Stability away from Γ wasn't calculated.", "The values leave out spin–orbit coupling.", "The remaining notes are on the crystal's structure and ground state.", "Without spin–orbit coupling, a narrow gap in r²SCAN+rVV10 of a compound of Sb, Te, Hg or Tl can be too wide as well as too narrow."], "caution": "Some of these results are doubtful; see the notes after them.", "values": {"static_permittivity": 33.2, "electronic_permittivity": 8.23, "ionic_permittivity": 25.0, "refractive_index": 2.87, "principal_refractive_indices": [2.836, 2.841, 2.927], "birefringence": 0.091, "reflectance_below_the_gap": 0.233, "electronic_polarisability_Å3_per_formula_unit": 24.1, "static_permittivity_tensor": [[14.0, 0, 0], [0, 69.5, 0], [0, 0, 16.1]], "electronic_permittivity_tensor": [[8.04, 0, 0], [0, 8.07, 0], [0, 0, 8.57]], "born_charges_e": [{"site": "Ca1", "mean": 1.85, "tensor": [[1.41, 0, 0], [0, 2.28, 0], [0, 0, 1.86]]}, {"site": "Ca2", "mean": 2.29, "tensor": [[2.48, 0, 0], [0, 2.03, 0.27], [0, 0.15, 2.36]]}, {"site": "Sb", "mean": -3.02, "tensor": [[-3.31, 0, 0], [0, -2.91, 0], [0, 0, -2.84]]}, {"site": "P", "mean": -3.41, "tensor": [[-3.07, 0, 0], [0, -3.43, 0], [0, 0, -3.74]]}], "infrared_active_frequencies_cm-1": [32, 110, 114, 119, 128, 207, 223, 226, 241, 257, 274], "permittivity_that_each_adds": [18.8, 0.38, 0.23, 1.3, 0.43, 0.09, 0.0, 1.52, 1.05, 0.87, 0.33], "other_optical_frequencies_cm-1": [60, 82, 84, 93, 132, 135, 137, 162, 179, 192, 201, 206, 217, 224, 250, 276], "highest_polar_longitudinal_frequency_cm-1": 317}, "structure": {"origin_choice": 2, "cell": {"a": 4.484, "b": 7.081, "c": 8.998}, "sites": [["Ca", "2a", 0.25, 0.25, 0.0741], ["Ca", "4e", 0.25, 0.0103, 0.6591], ["Sb", "2b", 0.25, 0.75, 0.1515], ["P", "2a", 0.25, 0.25, 0.3947]], "relaxed_in": "r²SCAN+rVV10", "starting_structure": "a calculated one from the Alexandria database"}, "ground_state": {"method": "r²SCAN+rVV10", "program": "dft", "energy_above_hull_meV_per_atom": 0, "magnetic_order": "none"}, "notes_on_the_results": {"notes": ["The least direct gap is only 1.03 eV in r²SCAN+rVV10, whose gaps are usually too narrow, so the electronic permittivity and the figures that grow with it may be too large. In our tests r²SCAN's ε∞ was 7% above measurement in GaAs, but 29% in Cu₂O, whose band edge has d states.", "Of the 25.0 that the ions add to the mean permittivity, 18.8 comes from the vibration at 32 cm⁻¹ (kinetic energy 79% Ca and 21% Sb). The polar vibrations' mean frequency, weighted by what each adds and taken over inverse squares, is 37 cm⁻¹.", "The lowest optical vibration's kinetic energy is 79% Ca and 21% Sb, and the highest one's 51% P and 49% Ca.", "The structure's symmetry forbids piezoelectricity."]}, "run_times": {"this_property": ["r²SCAN+rVV10 finite-difference Γ-point phonons with their ground state, 2 runs (10 atoms): 63 s (90 k-points) and 5.0 min (320 k-points) on 16 vCPUs (Intel Xeon).", "r²SCAN DFPT permittivity and Born charges with their ground state (10 atoms, 90 k-points, further k-points of its own for the field's response): 56 s on 16 vCPUs (Intel Xeon).", "Together these used 1.9 vCPU-hours."]}}